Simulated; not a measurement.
{"formula": "RbCu2HgCl6", "space_group": "P-1", "property": "magnetic ground state among collinear orders", "method": {"name": "r²SCAN+U+rVV10 (U = 3 eV on Cu)", "program": "dft", "known_error": "It can choose the wrong order, or give one to a crystal that really has none, and on three antiferromagnets of divalent Cu in our tests, r²SCAN with a U made the strongest coupling 1.3 to 1.9 times the measured one. Its competing phases and elements may have used any of our builds. Put on one zero, their energies agreed within 0.13 meV per atom in nine of ten, but about one magnetic run in fifty ended in another state."}, "notes": ["The moments are spins alone, and a site's is that within a sphere whose radius is about 0.4 of its atom's shortest bond.", "A label such as Cu2 counts that element's sites, in the structure's order.", "The values with spin–orbit coupling rest on a further run, with no atom moved and the spins started along c. All the others leave it out.", "In our tests on five chlorides and bromides, the gap in r²SCAN with a U was up to 1.5 eV too narrow."], "caution": "Some of these results are doubtful; see the notes after them.", "structure": {"cell": {"a": 6.132, "b": 8.444, "c": 9.752, "alpha": 82.7, "beta": 84.84, "gamma": 79.62}, "sites": [["Rb", "2i", 0.2157, 0.1737, 0.3813], ["Cu", "2i", 0.0947, 0.7897, 0.2706], ["Cu", "2i", 0.4115, 0.2235, 0.7353], ["Hg", "2i", 0.2346, 0.6364, 0.9068], ["Cl", "2i", 0.1166, 0.4065, 0.6575], ["Cl", "2i", 0.1261, 0.2734, 0.0147], ["Cl", "2i", 0.2163, 0.9938, 0.7298], ["Cl", "2i", 0.3245, 0.7668, 0.453], ["Cl", "2i", 0.3413, 0.8787, 0.1076], ["Cl", "2i", 0.4246, 0.4655, 0.1976]], "relaxed_in": "r²SCAN+U+rVV10 (U = 3 eV on Cu)", "starting_structure": "a calculated one from the Alexandria database"}, "values": {"magnetic_order": "antiferromagnetic", "kind_of_order_is_decided_in_this_method": true, "net_moment_μB_per_formula_unit": 0.0, "site_moments_μB": {"Cu2": [0.34, -0.34], "Cu1": [0.31, -0.31], "Cl4": [0.09, -0.09], "Cl5": [0.08, -0.08], "Cl1": [0.05, -0.05]}, "with_spin_orbit": {"sizes_of_spin_moments_μB": {"Cu": 0.32}}, "without_it_on_the_same_k_points": {"sizes_of_spin_moments_μB": {"Cu": 0.32}}, "list_of_orders": [{"order": "the ground state's order (spins opposed in none of the Cu–Cu pairs at 3.08 Å, all at 5.97 Å, all at 6.09 Å and all at 6.58 Å)", "energy_meV_per_magnetic_atom": -2.9}, {"order": "spins opposed in none of the Cu–Cu pairs at 3.08 Å, all at 5.97 Å, none at 6.09 Å and all at 6.58 Å", "energy_meV_per_magnetic_atom": -2.7}, {"order": "parallel spins", "energy_meV_per_magnetic_atom": 0}, {"order": "spins opposed in none of the Cu–Cu pairs at 3.08 Å, none at 5.97 Å, all at 6.09 Å and none at 6.58 Å", "energy_meV_per_magnetic_atom": 1.1}, {"order": "spins opposed in all of the Cu–Cu pairs at 3.08 Å, none at 5.97 Å, none at 6.09 Å and all at 6.58 Å", "energy_meV_per_magnetic_atom": 46}]}, "ground_state": {"method": "r²SCAN+U+rVV10", "program": "dft", "energy_above_hull_meV_per_atom": 47}, "notes_on_the_results": {"notes": ["By their coarse meshes of k-points, the list's energies can be several meV off.", "The crystal's relaxation began in space group C2/c with 20 atoms in the primitive cell, and didn't keep that symmetry.", "Spins are parallel out to 3.13 Å, and opposed in all of the Cu1–Cu1 pairs at 5.97 Å and in all of the Cu2–Cu2 pairs at 6.05 Å. The spins form alternating (001) layers, 4.5 to 5.2 Å apart.", "This is the lowest state found from 17 collinear starts. The list's distances and energies, per Cu, are from rougher runs with fewer k-points, on the structure to which parallel spins first relaxed. With the two compared states relaxed and with the full k-points, this state lies 1.0 meV per Cu below parallel spins. The list leaves out further states, from +13.3 up.", "Parallel spins gain 10.0 meV per Cu by a distortion that changes the crystal's symmetry, to which an opposed order led, and the comparison allows for that.", "The electrons with a U may settle in several states, and this is the lowest that a search found in this cell."]}}